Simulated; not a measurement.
{"reaction": "Ir(C5Me5)(cod) + H2 → IrH(cod) + C5Me5H", "what": "Exchange of C5Me5 in (1,5-cyclooctadiene)(pentamethylcyclopentadienyl)iridium with H2, in the gas", "ligands": {"C5Me5": "pentamethylcyclopentadienyl", "cod": "1,5-cyclooctadiene"}, "about": "Each species is calculated as one uncharged molecule in vacuum, in its lowest form found, whatever its form in a real solid, liquid or vapour. Molecules are chosen to fill series, and some have never been made.", "series": ["Exchange of X in Ir(cod)X with H2, in the gas"], "method": {"program": "The DFT code, in Gaussian basis sets, with all electrons and scalar relativity (X2C).", "structures": "Shapes, conformers and spins were searched with the learned potential OrbMol-v2. The lowest few of each spin were then relaxed in PBE0-D3(BJ), which also gave the harmonic vibrations. That used x2c-TZVPPall on C and H, and the energies' basis on other atoms.", "energies": "Single points on those structures, each with a search for lower electronic states, in x2c-TZVPPall (quadruple zeta from K on) with added diffuse functions, and with no counterpoise correction. Open shells are unrestricted, and so is a singlet where that lowers it. Each species has the spin that is lowest in ωB97M-V, which is the main method. ωB97M(2) is a double hybrid. Its second-order term can fail badly for a partly filled d shell, above all in the first row.", "thermal_terms": "An ideal gas at 1 bar, of rigid rotors with PBE0-D3(BJ)'s unscaled harmonic vibrations. The entropy of modes under about 100 cm⁻¹ is damped by Grimme's formula. Only one conformer counts, so entropies and free energies of floppy molecules are rough. All the methods share these terms, and the spin–orbit shift.", "charges_and_bond_orders": "Intrinsic charges and spin populations come from the DFT code's own form of intrinsic atomic orbitals, and bond orders are Wiberg–Mayer indices in similar orbitals.", "spin_orbit_coupling": "Its shift is that of self-consistent two-component PBE0, in a triple-zeta basis with spin–orbit core potentials on heavy atoms. A light degenerate radical has its first-order lowering instead, and a free F, Cl or Br atom has its hydride's shift plus that lowering (an atom's from the DFT code's built-in PBE atom)."}, "check_against_measurements": "This reaction counts as unchecked, as the check had too few cases like it. On 30 measured exchange enthalpies (nearly all the mean, per ligand, of replacing all of a centre's halides, methyls or hydrides with HF or water), ωB97M-V is off by a mean of 5 kJ/mol (11%), and passes the marks that were set beforehand.", "check_of_the_search": "Of 139 random reactions that were searched again, with 2.5 times the effort and other random starts, 0 of 263 species and 2 of 32 saddles came out over 4 kJ/mol lower. The largest fall in a barrier was 41 kJ/mol (13%). The reaction enthalpies moved by a mean of 0.1 kJ/mol (0.04%). That leaves out 1 whose repeat hadn't ended.", "products_less_reactants": {"enthalpy_at_298_K_kJ_per_mol": {"ωB97M-V": 259.8, "PBE0-D3(BJ)": 247.7, "r²SCAN-D4": 237.9, "ωB97M(2)": 287.8}, "agreement": "The 4 values agree on its sign. They span 50 kJ/mol, or 19% of ωB97M-V's.", "its_parts_kJ_per_mol": {"ωB97M-V electronic energy": 251.8, "spin–orbit shift": -2.3, "PBE0-D3(BJ) zero-point energy": 17.5, "heating to 298 K": -7.2}, "PBE0-D3(BJ)_entropy_at_298_K_J_per_mol_K": 84, "ωB97M-V_Gibbs_energy_at_1_bar_kJ_per_mol": {"298 K": 235, "500 K": 217, "700 K": 201}, "D3(BJ)_dispersion's_part_of_PBE0's_value_kJ_per_mol": 35.7}, "barrier": {"path": "One step, in the reactant's spin, in which one molecule of the co-reactant binds to the centre, and passes a hydrogen to the leaving ligand's donor atom. No other mechanism was searched, and one may be faster. Oxidative addition followed by reductive elimination, a common path on a centre with d electrons to spare, wasn't searched.", "no_result": "The learned potential OrbMol-v2 found a saddle point, but neither PBE0-D3(BJ) nor ωB97M-V gave one from it that joins these reactants and products. That doesn't show that there is none."}, "species": [{"species": "Ir(C5Me5)(cod)", "name": "(1,5-cyclooctadiene)(pentamethylcyclopentadienyl)iridium", "formula": "C18H27Ir", "spin": "singlet", "spins_tried": ["singlet", "triplet"], "starts_relaxed": {"by the learned potential": 54, "by DFT, until clearly higher": 2}, "in_PBE0-D3(BJ)": {"bonds_to_the_centre": [{"ligand": "C5Me5", "count": 1, "binds": "by 5 of its 5 possible donor atoms", "distances_Å": {"Ir–C": [2.184, 2.222, 2.232, 2.253, 2.261]}, "sum_of_those_bonds'_orders": 1.21, "ligand's_intrinsic_charge_e": -0.3}, {"ligand": "cod", "count": 1, "binds": "by 4 of its 4 possible donor atoms", "distances_Å": {"Ir–C": [2.091, 2.1, 2.1, 2.106]}, "sum_of_those_bonds'_orders": 2.23, "ligand's_intrinsic_charge_e": -0.53}], "angles_degrees": {"C5Me5–Ir–cod": [179]}, "centre's_charge_e": {"intrinsic": 0.83, "Bader": 0.56}, "dipole_moment_D": 2.15, "highest_filled_level_eV": -5.2, "orbital_gap_eV": 4.89, "zero_point_energy_kJ_per_mol": 1065.6, "entropy_at_298_K_J_per_mol_K": 607, "strongest_harmonic_infrared_bands_[cm⁻¹,km/mol]": [[3004, 154], [3036, 112], [3043, 110], [3058, 121], [3125, 106]], "atoms_Å": "Ir 0.000 0.000 0.000; C -2.719 -0.710 -1.790; C -1.410 -0.005 -1.731; C -0.152 -0.528 -2.153; C 0.093 -1.861 -2.770; C 0.829 0.509 -1.955; C 2.264 0.437 -2.348; C 0.155 1.689 -1.482; C 0.783 3.021 -1.265; C -1.219 1.364 -1.329; C -2.298 2.291 -0.893; H -3.238 -0.499 -2.730; H -2.591 -1.790 -1.717; H -3.377 -0.401 -0.977; H -0.627 -2.599 -2.418; H 0.016 -1.812 -3.862; H 1.088 -2.233 -2.527; H 2.409 0.799 -3.370; H 2.637 -0.586 -2.305; H 2.888 1.044 -1.692; H 1.806 2.922 -0.902; H 0.229 3.607 -0.531; H 0.818 3.597 -2.195; H -2.756 2.787 -1.755; H -3.090 1.762 -0.363; H -1.914 3.065 -0.228; C -0.303 0.815 2.914; C 1.181 0.474 2.808; C 1.582 0.229 1.361; C 1.605 -1.087 0.785; C 1.195 -2.336 1.530; C -0.178 -2.176 2.178; C -1.030 -1.175 1.412; C -1.095 0.210 1.779; H -0.716 0.516 3.888; H -0.424 1.900 2.853; H 1.780 1.290 3.218; H 1.425 -0.404 3.412; H 2.329 0.923 0.982; H 2.375 -1.266 0.037; H 1.956 -2.625 2.268; H 1.152 -3.150 0.801; H -0.085 -1.859 3.219; H -0.691 -3.140 2.208; H -1.935 -1.595 0.981; H -2.048 0.707 1.603"}}, {"species": "H2", "name": "hydrogen", "formula": "H2", "smiles": "[H][H]", "spin": "singlet"}, {"species": "IrH(cod)", "name": "(1,5-cyclooctadiene)hydridoiridium", "formula": "C8H13Ir", "spin": "singlet", "spins_tried": ["singlet", "triplet"], "starts_relaxed": {"by the learned potential": 46, "by DFT, until clearly higher": 3}, "in_PBE0-D3(BJ)": {"bonds_to_the_centre": [{"ligand": "H", "count": 1, "distances_Å": {"Ir–H": 1.63}, "bond_order": 0.69, "relaxed_force_constant_N_per_m": 239, "ligand's_intrinsic_charge_e": -0.3}, {"ligand": "cod", "count": 1, "binds": "by 4 of its 4 possible donor atoms", "distances_Å": {"Ir–C": [2.034, 2.036, 2.142, 2.17]}, "sum_of_those_bonds'_orders": 2.44, "ligand's_intrinsic_charge_e": -0.18}], "angles_degrees": {"H–Ir–cod": [136]}, "centre's_charge_e": {"intrinsic": 0.48, "Bader": 0.39}, "dipole_moment_D": 1.94, "highest_filled_level_eV": -5.77, "orbital_gap_eV": 4.04, "zero_point_energy_kJ_per_mol": 500.0, "entropy_at_298_K_J_per_mol_K": 384, "strongest_harmonic_infrared_bands_[cm⁻¹,km/mol]": [[2064, 292], [3022, 75], [3067, 66], [3105, 50], [3128, 44]], "atoms_Å": "Ir 0.000 0.000 0.000; H -0.891 0.044 -1.364; C 0.561 1.829 2.297; C 0.890 2.667 1.054; C 0.480 1.966 -0.230; C 1.383 1.125 -0.980; C 2.792 0.808 -0.557; C 2.893 0.365 0.911; C 1.637 -0.329 1.386; C 0.589 0.345 2.030; H 1.239 2.091 3.118; H -0.444 2.082 2.640; H 1.957 2.898 1.015; H 0.377 3.627 1.121; H -0.281 2.487 -0.806; H 1.235 1.092 -2.056; H 3.149 0.000 -1.201; H 3.452 1.664 -0.748; H 3.098 1.224 1.553; H 3.746 -0.305 1.026; H 1.723 -1.399 1.566; H -0.053 -0.251 2.680"}}, {"species": "C5Me5H", "name": "pentamethylcyclopentadiene", "formula": "C10H16", "smiles": "CC1=C(C)C(C)C(C)=C1C", "spin": "singlet"}], "run_times": ["search over shapes, conformers and spins, with the learned potential OrbMol-v2, 4 runs (2 to 46 atoms): 10 to 715 s each on 4 vCPUs (AMD EPYC).", "PBE0-D3(BJ) relaxations and vibrations, in the DFT code (46 atoms): 801 s on 32 vCPUs (AMD EPYC).", "single points in four functionals, with PBE0's charges and bond orders, in the DFT code (46 atoms): 454 s on 32 vCPUs (AMD EPYC).", "PBE0-D3(BJ) relaxations and vibrations, in the DFT code (2 atoms): 3 s on 4 vCPUs (AMD EPYC).", "single points in four functionals, with PBE0's charges and bond orders, in the DFT code (2 atoms): 10 s on 4 vCPUs (AMD EPYC).", "PBE0-D3(BJ) relaxations and vibrations, in the DFT code, 2 runs (22 to 26 atoms): 76 to 439 s each on 8 vCPUs (AMD EPYC).", "single points in four functionals, with PBE0's charges and bond orders, in the DFT code, 2 runs (22 to 26 atoms): 93 to 618 s each on 8 vCPUs (AMD EPYC).", "PBE0 single points without and with spin–orbit coupling, in the DFT code (46 atoms): 65 s on 16 vCPUs (AMD EPYC).", "PBE0 single points without and with spin–orbit coupling, in the DFT code (2 atoms): 3 s on 4 vCPUs (AMD EPYC).", "PBE0 single points without and with spin–orbit coupling, in the DFT code, 2 runs (22 to 26 atoms): 14 to 22 s each on 8 vCPUs (AMD EPYC).", "search for the saddle point, with the learned potential OrbMol-v2 (48 atoms): 1,938 s on 4 vCPUs (AMD EPYC).", "PBE0-D3(BJ) saddle search and vibrations, in the DFT code (48 atoms): 513 s on 32 vCPUs (AMD EPYC).", "ωB97M-V saddle search, relaxations and vibrations, in the DFT code (48 atoms): 71 s on one H200."]}